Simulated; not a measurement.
{"formula": "NaBa4B10O18BrF2", "space_group": "P2_1/c", "property": "effective masses", "method": {"name": "r²SCAN without spin–orbit coupling or phonons, as the bare bands' conductivity masses, averaged over each edge's carriers at 300 K", "program": "The DFT code and BoltzTraP2 26.3.1", "known_error": "We have no test on bands as narrow as its holes', whose masses depend strongly on the functional, and whose real carriers often hop as small polarons, while in our tests the electrons' masses of 12 semiconductors were 8% off HSE06's."}, "notes": ["A carrier's mass is the harmonic mean over directions.", "The distance to the next band is the least at one k-point, among the states within 0.1 eV of the edge.", "A density-of-states mass gives the effective density of states at 300 K, and can lie under the conductivity mass where a band isn't parabolic.", "Values are capped at 50 mₑ. A heavier mass is only rough, and the interpolation's noise can make it far too light.", "The remaining notes are on the crystal's structure and ground state.", "The gap in r²SCAN is typically 20 to 30% too narrow, by our tests."], "structure": {"cell": {"a": 6.744, "b": 11.499, "c": 13.152, "beta": 118.98}, "sites": [["Na", "2a", 0, 0, 0], ["Ba", "4e", 0.3017, 0.0327, 0.8036], ["Ba", "4e", 0.3659, 0.2096, 0.5305], ["B", "4e", 0.0538, 0.2007, 0.1931], ["B", "4e", 0.1604, 0.7179, 0.7016], ["B", "4e", 0.2159, 0.7267, 0.5287], ["B", "4e", 0.2569, 0.0091, 0.2563], ["B", "4e", 0.483, 0.1907, 0.2855], ["O", "4e", 0.0404, 0.2497, 0.7915], ["O", "4e", 0.0562, 0.0679, 0.1968], ["O", "4e", 0.0771, 0.6983, 0.5735], ["O", "4e", 0.1525, 0.7302, 0.4142], ["O", "4e", 0.265, 0.2393, 0.1971], ["O", "4e", 0.2702, 0.6085, 0.7663], ["O", "4e", 0.3418, 0.6957, 0.2492], ["O", "4e", 0.4439, 0.7439, 0.6044], ["O", "4e", 0.4579, 0.0672, 0.3079], ["Br", "2c", 0, 0, 0.5], ["F", "4e", 0.339, 0.0578, 0.0222]], "relaxed_in": "r²SCAN", "starting_structure": "a measured one from the Crystallography Open Database"}, "values": {"electron_mass_mₑ": 0.84, "electron_masses_by_direction_mₑ": {"at 12° from a": 0.71, "along b": 0.89, "at 12° from the normal to the ab plane": 0.95}, "electron_density_of_states_mass_mₑ": 0.8, "effective_density_of_conduction_states_at_300_K_per_cm3": 1.8e+19, "conduction_bottom_at": "Γ", "distance_to_the_next_conduction_band_eV": 0.25, "hole_mass_mₑ": 11, "hole_masses_by_direction_mₑ": {"along b": 6.7, "at 29° from [101]": 9.4, "at 10° from [10−1]": "over 50"}, "hole_density_of_states_mass_mₑ": 6.9, "effective_density_of_valence_states_at_300_K_per_cm3": 4.6e+20, "valence_top_at": "Γ", "distance_to_the_next_valence_band_eV": 0.0}, "ground_state": {"method": "r²SCAN", "program": "dft", "energy_above_hull_meV_per_atom": 0, "magnetic_order": "none"}, "notes_on_the_results": {"notes": ["Holes, whose edge lies at Γ: 6.65 mₑ along b, 9.41 at 29° from [101] and 60 at 10° from [10−1], with a harmonic mean of 11.0. Their density-of-states mass, with all bands and valleys, is 6.93 mₑ. At the edge's own wavevector, the next band lies 0.10 eV lower. Among the states within 0.1 eV of the edge, that vertical distance falls to zero."]}, "run_times": {"this_property": ["r²SCAN single point with band energies, 6 runs (72 atoms, 12 k-points): from 12 s (bands at 12 k-points) to 2.5 min (bands at 223 k-points) on 16 vCPUs (AMD EPYC), summing to 9.2 min.", "BoltzTraP2, band interpolation and Boltzmann transport (72 atoms, 8 bands, 361 irreducible k-points): 5 s on 4 vCPUs (AMD EPYC).", "Together these used 2.5 vCPU-hours."]}}